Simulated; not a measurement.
{"formula": "BaSrAg2P2", "space_group": "P-3m1", "property": "refractive index and optical absorption", "method": {"name": "r²SCAN+rVV10 by independent particles, moved to HSE06's gap, without excitons, local fields, phonons or spin–orbit coupling", "program": "dft", "known_error": "In our tests on 54 crystals with direct gaps over 1.2 eV, it missed the refractive index measured below the gap by 3% on average, while Abbe numbers were about a quarter too high, and absorption near the edge was often only half the measured."}, "notes": ["The onsets share the error of HSE06's gap. In our tests on 80 compounds of Cu or Ag, HSE06 missed the measured gap by 0.35 eV on average, and was usually too narrow."], "caution": "Some of these results are doubtful; see the notes after them.", "values": {"refractive_index_at_long_wavelengths": 3.22, "electronic_permittivity": 10.4, "refractive_index_at_589_nm": 4.13, "refractive_index_at_589_nm_by_polarisation": {"across c": 4.26, "along c": 3.88}, "birefringence_at_long_wavelengths": 0.463, "birefringence_at_589_nm": 0.38, "abbe_number": null, "onset_of_direct_absorption_at_1_per_μm_eV": 1.12, "onset_above_band_gap_eV": 0.39, "onset_of_direct_absorption_at_10_per_μm_eV": 2.11, "direct_absorption_at_589_nm_per_μm": 9.6, "efficiency_of_an_ideal_solar_cell_0.5_μm_thick_by_direct_absorption_percent": 17.0}, "structure": {"cell": {"a": 4.438, "c": 8.541}, "sites": [["Ba", "1a", 0, 0, 0], ["Sr", "1b", 0, 0, 0.5], ["Ag", "2d", "1/3", "2/3", 0.2654], ["P", "2d", "1/3", "2/3", 0.739]], "relaxed_in": "r²SCAN+rVV10", "starting_structure": "a calculated one from the Open Quantum Materials Database"}, "ground_state": {"method": "r²SCAN+rVV10", "program": "dft", "energy_above_hull_meV_per_atom": 0, "magnetic_order": "none"}, "notes_on_the_results": {"notes": ["Every transition is moved up by 0.34 eV, which makes the least direct gap 1.08 eV, as in HSE06. The band gap in HSE06 is 0.73 eV, and without phonons nothing is absorbed between the two.", "The transition across r²SCAN+rVV10's least direct gap, at Γ, is allowed: its Kane energy 2|p|²/m is 6.7 eV, as a mean over polarisations (10 across c and 0.00 along c). That is summed over the 2 transitions within about 0.03 eV of the lowest.", "Some polarisation reaches 1 per μm at 1.10 eV, and at 2.07 eV all of them do, a spread of 0.96 eV. By axis, it is first reached at 1.10 eV across c and 2.07 eV along c.", "Up to 8 eV, the mean ε₂, smoothed, has peaks of 15 at 2.7 eV, 15 at 3.2 eV and 9.1 at 4.8 eV.", "Light of 589 nm lies above the direct gap, so the index there is the real part of a complex one, which we haven't tested and which can change fast with the wavelength. The mean index rises by 0.8675 from 656 to 486 nm, for an Abbe number of 3.6, which doesn't count, since the crystal absorbs at or near those wavelengths.", "Sunlight (AM1.5G) offers 59.2 mA/cm² above the band gap of 0.73 eV, of which a film 500 nm thick on a mirror, with no reflection at its front, absorbs 42.0. With only the radiative loss of a perfect absorber with that gap, a film's efficiency would be 17.0%. That counts only direct absorption. With so indirect a gap a real film also absorbs with a phonon's help, as silicon does, and could be far more efficient.", "The remaining notes are on the crystal's structure and ground state.", "In r²SCAN+rVV10, a gap as narrow as this crystal's is often half the real one, or less."]}, "run_times": {"this_property": ["HSE06 single point with band energies (6 atoms, 144 k-points, bands at 1 k-point): 19 s on 16 vCPUs (AMD EPYC).", "r²SCAN+rVV10 single point with independent-particle optics, 2 runs (6 atoms, 243 k-points): 16 s (1 k-point for the optics, 20 empty bands) and 3.9 min (38 empty bands) on 4 vCPUs.", "Together these used 22 vCPU-minutes."]}}